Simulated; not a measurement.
{"formula": "LiOsO4", "space_group": "P2/c", "property": "optical response and colour of a metal", "method": {"name": "r²SCAN", "program": "dft", "known_error": "In our tests on 21 metals, its reflectance near 633 nm missed the measured one by 4 percentage points in the median, but by 19 to 28 in copper, TiN and AuAl₂, and in an earlier test by 38 in VN."}, "notes": ["The spectrum is that of independent particles, without local fields or spin–orbit coupling. The free electrons' damping isn't calculated, but taken as 0.1 eV. The transitions between bands are smeared by 0.1 eV, and their lifetimes, which would smooth peaks and dips, are left out.", "A reflectance is a flat surface's at normal incidence, and the colour is that of its mirror reflection in daylight. They and ε are means over polarisations. The film is free-standing and has that mean ε, and the sunlight is AM1.5G. The sphere is far smaller than the wavelength, and a value for a range is a mean over photon energy. The dip is the lowest clear local minimum from 390 to 750 nm, and its place is only rough.", "The lowest plasmon is taken as the first energy at which ε₁ rises through zero with an ε₂ under 2, or under 5 if that zero is sharp. The strongest peak of energy loss can lie far higher."], "values": {"unscreened_plasma_energy_of_free_electrons_eV": 2.03, "least_unscreened_plasma_energy_over_polarisations_eV": 0.76, "polarisation_of_plasmon_and_onset": "in the direction in which the crystal conducts best", "lowest_plasmon_eV": 1.73, "interband_onset_eV": null, "width_of_clear_window_above_plasmon_eV": 0.78, "reflectance_percent": {"450 nm": 28, "550 nm": 20, "633 nm": 13, "650 nm": 11}, "permittivity_at_633_nm": {"ε1": 4.9, "ε2": 0.15}, "dip_in_reflectance": {"wavelength_nm": 670, "reflectance_percent": 10}, "interband_ε2": {"0.5 eV": 17, "0.75 eV": 9.0, "1 eV": 5.6, "1.25 eV": 3.6, "1.5 eV": 1.3, "2 eV": 0.07, "3 eV": 6.1, "5 eV": 3.0}, "colour_CIELAB": {"L*": 51, "a*": -6, "b*": -14, "C*": 15}, "sunlight_absorbed_by_an_opaque_piece_percent": 68, "daylight_through_a_10_nm_film_percent": 84, "width_of_hyperbolic_range_eV": 1.21, "absorption_of_a_small_sphere_in_water_um2_per_um3": {"400 to 700 nm": 3.9, "700 to 1350 nm": 16}, "mean_interband_ε2_from_800_to_2500_nm": 6.5}, "structure": {"cell": {"a": 4.743, "b": 5.557, "c": 4.95, "beta": 92.72}, "sites": [["Li", "2e", 0, 0.1652, 0.25], ["Os", "2f", 0.5, 0.6716, 0.25], ["O", "4g", 0.2396, 0.1347, 0.6156], ["O", "4g", 0.2985, 0.3915, 0.0629]], "relaxed_in": "r²SCAN", "starting_structure": "a calculated one from the Open Quantum Materials Database"}, "ground_state": {"method": "r²SCAN", "program": "dft", "energy_above_hull_meV_per_atom": 15, "magnetic_order": "none"}, "notes_on_the_results": {"notes": ["The free electrons' plasma energy is 2.03 eV (3.3 along c, 1.0 along b and 0.8 perpendicular to the bc plane). The plasmon is given for light polarised in the direction in which the crystal conducts best. With the transitions between bands, the lowest plasmon lies at 1.73 eV, where that polarisation's ε₁ rises through zero and ε₂, with the free electrons' part, is 0.70.", "Up to 8 eV, the mean ε₂ of the transitions between bands has local peaks of 10 at 3.7 eV and 3.8 at 7.2 eV. For light polarised in the direction in which the crystal conducts best, the ε₂ of the transitions between bands is already over 1 at 0.3 eV, the lowest energy that is looked at, so no onset is given. But it falls under 1 higher up. Counting only energies below 5 eV, it stays there longest from 1.29 eV, and that stretch ends at 2.50 eV. It stays under 1 from the plasmon up to 2.50 eV, which is a clear window of 0.78 eV.", "At 633 nm, by axis, ε is 1.9 + 0.25i at 4° from c, 3.7 + 0.09i along b and 9.2 + 0.12i nearly perpendicular to the bc plane. Depending on the polarisation, the reflectance runs from 3 to 25%, a contrast of 23 points by the unrounded values.", "Between 0.5 and 5 eV, a small sphere of it in water absorbs with its most prominent peak at 4.68 eV, where its cross-section for each volume is 77 μm² per μm³ and ε is −1.6 + 4.8i for the polarisation that absorbs most. The sphere's plasmon needs ε₁ near −3.5 and a small ε₂.", "From 0.40 eV to 1.61 eV the crystal is hyperbolic: ε₁ is negative for one polarisation and positive for another, and in both larger in size than ε₂. The loss matters least at 1.28 eV, where ε is −5.9 + 1.5i at 3° from c and 6.5 + 1.6i nearly perpendicular to the bc plane. Its lower end is set by the negative ε₁, and just beyond it ε is −67 + 67i at 5° from c. Its upper end is set by the negative ε₁, and just beyond it ε is −0.92 + 0.93i at 4° from c."]}, "run_times": {"this_property": ["r²SCAN single point with independent-particle optics (12 atoms, 450 k-points, 98 bands, k·p interpolation between the k-points): 45 s on 16 vCPUs (Intel Xeon)."]}}